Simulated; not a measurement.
{"formula": "Cs4Ag2SbP", "space_group": "Amm2", "property": "electric field gradients and quadrupole couplings", "method": {"name": "r²SCAN+rVV10", "program": "dft", "known_error": "In our tests on 74 crystals, 83 quadrupole couplings of various elements lay typically 10% from the measured ones, and within 25% four times in five, though small ones can be far off."}, "notes": ["The gradients are for atoms at rest. Vzz is the tensor's principal value of largest size. A coupling is the size of eQVzz/h, for the isotope's tabulated quadrupole moment Q (Stone, IAEA, INDC(NDS)-0833, 2021). A site's number counts its element's sites in the structure's order.", "Spin–orbit coupling is left out, which can move the gradients at and beside Sb. In our tests it moved some heavy elements' by next to nothing, and Bi's in Bi₂Se₃ by over half.", "The remaining notes are on the crystal's structure and ground state.", "The gap in r²SCAN+rVV10 is typically 20 to 30% too narrow, by our tests."], "caution": "Some of these results are doubtful; see the notes after them.", "values": {"sites": {"Cs1": {"Vzz_1e21_V_per_m2": -5.56, "asymmetry": 0.12, "isotope": "133Cs", "quadrupole_coupling_size_MHz": 0.461, "highest_NQR_line_MHz": 0.099}, "Cs2": {"Vzz_1e21_V_per_m2": -6.84, "asymmetry": 0.25, "isotope": "133Cs", "quadrupole_coupling_size_MHz": 0.567, "highest_NQR_line_MHz": 0.121}, "Ag": {"Vzz_1e21_V_per_m2": -21.6, "asymmetry": 0.0}, "Sb": {"Vzz_1e21_V_per_m2": -10.9, "asymmetry": 0.12, "Vzz_axis": "along b", "isotope": "121Sb", "quadrupole_coupling_size_MHz": 142, "highest_NQR_line_MHz": 42.6}, "P": {"Vzz_1e21_V_per_m2": -2.56, "asymmetry": 0.9}}}, "structure": {"cell": {"a": 6.588, "b": 11.25, "c": 8.079}, "sites": [["Cs", "4d", 0, 0.1643, 0], ["Cs", "4e", 0.5, 0.1743, 0.3], ["Ag", "4c", 0.2766, 0, 0.6745], ["Sb", "2a", 0, 0, 0.4297], ["P", "2b", 0.5, 0, 0.914]], "relaxed_in": "r²SCAN+rVV10", "starting_structure": "a calculated one from the Open Quantum Materials Database"}, "ground_state": {"method": "r²SCAN+rVV10", "program": "dft", "energy_above_hull_meV_per_atom": 11, "magnetic_order": "none"}, "notes_on_the_results": {"notes": ["By Löwdin's projections, Sb's p orbital along the axis of Vzz holds 1.38 electrons, and the two across it 1.30 each on average. These counts move charge from anions to cations, so they compare only between sites with like neighbours, and to about 0.03 electron. In our tests an imbalance of under 0.2 electron followed the gradient poorly.", "Where the asymmetry is near 1, Vzz's sign and axis say little."]}, "run_times": {"this_property": ["r²SCAN+rVV10 single point with electric field gradients (8 atoms, 144 k-points): 20 s on 4 vCPUs (AMD EPYC).", "r²SCAN+rVV10 single point (8 atoms, 144 k-points): 26 s on 4 vCPUs (AMD EPYC).", "Together these used 3.1 vCPU-minutes."]}}